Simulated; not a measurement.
{"formula": "Sn3Ge", "space_group": "P-4m2", "property": "optical response and colour of a metal", "method": {"name": "r²SCAN", "program": "dft", "known_error": "In our tests on 21 metals, its reflectance near 633 nm missed the measured one by 4 percentage points in the median, but by 19 to 28 in copper, TiN and AuAl₂, and in an earlier test by 38 in VN."}, "notes": ["The spectrum is that of independent particles, without local fields or spin–orbit coupling. The free electrons' damping isn't calculated, but taken as 0.1 eV. The transitions between bands are smeared by 0.1 eV, and their lifetimes, which would smooth peaks and dips, are left out.", "A reflectance is a flat surface's at normal incidence, and the colour is that of its mirror reflection in daylight. They and ε are means over polarisations. The film is free-standing and has that mean ε, and the sunlight is AM1.5G. The sphere is far smaller than the wavelength, and a value for a range is a mean over photon energy. The dip is the lowest clear local minimum from 390 to 750 nm, and its place is only rough.", "The remaining notes are on the crystal's structure and ground state.", "r²SCAN puts grey tin, the reference for Sn, about 0.1 eV per atom too far below white tin, the metal (against the real difference in Mehl et al., arXiv:2010.07168). So a metal's formation energy can be about 0.1 eV too high for each Sn atom, as our fit to measured intermetallics also finds, with a wide scatter. That changes its energy above the hull only where elemental Sn is a competing phase."], "caution": "Some of these results are doubtful; see the notes after them.", "values": {"unscreened_plasma_energy_of_free_electrons_eV": null, "polarisation_of_plasmon_and_onset": "none, as they are those of the mean ε", "lowest_plasmon_eV": null, "interband_onset_eV": null, "reflectance_percent": {"450 nm": 47, "550 nm": 42, "633 nm": 42, "650 nm": 43}, "permittivity_at_633_nm": {"ε1": 12, "ε2": 14}, "dip_in_reflectance": {"wavelength_nm": 560, "reflectance_percent": 41}, "interband_ε2": {"0.5 eV": 5.0, "0.75 eV": 7.7, "1 eV": 12, "1.25 eV": 18, "1.5 eV": 16, "2 eV": 14, "3 eV": 21, "5 eV": 7.9}, "colour_CIELAB": {"L*": 71, "a*": 1, "b*": -5, "C*": 5}, "sunlight_absorbed_by_an_opaque_piece_percent": 55, "daylight_through_a_10_nm_film_percent": 29, "width_of_hyperbolic_range_eV": 0.0, "absorption_of_a_small_sphere_in_water_um2_per_um3": {"400 to 700 nm": 8.1, "700 to 1350 nm": 3.5}, "mean_interband_ε2_from_800_to_2500_nm": 12}, "structure": {"cell": {"a": 4.486, "c": 6.37}, "sites": [["Sn", "1a", 0, 0, 0], ["Sn", "2g", 0, 0.5, 0.266], ["Ge", "1c", 0.5, 0.5, 0.5]], "relaxed_in": "r²SCAN", "starting_structure": "an ordered model of a disordered alloy, made by putting other elements into a structure from the Materials Project or the Crystallography Open Database and relaxing it with the learned potential PET-OMat"}, "ground_state": {"method": "r²SCAN", "program": "dft", "energy_above_hull_meV_per_atom": 40, "magnetic_order": "none"}, "notes_on_the_results": {"notes": ["In this method it is a semimetal, whose few free carriers depend on how the Fermi level is smeared. Their plasma energy comes out about 0.9 eV, which is too rough to count as a value, and the plasmon gets none either.", "Up to 8 eV, the mean ε₂ of the transitions between bands has local peaks of 18 at 1.3 eV and 26 at 3.4 eV. It is already over 1 at 0.3 eV, the lowest energy that is looked at, so no onset is given.", "The absorption of a small sphere of it in water has no strong, clear peak between 0.5 and 5 eV, but rises to 57 μm² per μm³ by 5 eV. The sphere's plasmon needs ε₁ near −3.5 and a small ε₂."]}, "run_times": {"this_property": ["r²SCAN single point with independent-particle optics (4 atoms, 490 k-points, 35 empty bands): 7.0 min on 4 vCPUs (AMD EPYC)."]}}